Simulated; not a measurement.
{"material": "Au(111) on ZnWO₄(010) (wolframite structure)", "family": "metal films on oxides and halides", "design": {"metal": "Au(111)", "substrate": "ZnWO4(010)"}, "interface": "Au(111) on ZnWO₄(010) (wolframite structure)", "metal_structure": "fcc", "model": "A clean film on a clean face, at 0 K. It is strained to a common cell with at least six of its atoms to a layer, and never to a smaller one or a multiple of that, even where the two lattices match, so it usually meets the face at many different sites. The work of adhesion is the work to part them, or twice the metal's surface energy if that is less. The contact angle follows from it by the Young–Dupré equation.", "method": "r²SCAN+rVV10 with PAW at 450 eV, in the DFT code. The learned potential PET-MAD searched for the face's reconstruction and the film's placing, and DFT relaxed the lowest that it found, with the ceramic's lower half held and the film's outer layers rigid. There is no dipole correction. Each material's crystal and surface energy, and an insulator's band edges, were calculated once beforehand, and aren't among this design's timed runs.", "check_against_measurements": {"summary": "The work of adhesion was compared with published wetting, mostly read at second hand (Harding 1970, Ogino 1973, Li 1992, Gladkikh 2015, and others). Nearly all is of liquid drops, whose works were divided by 0.78, the median ratio of the liquids' measured tensions to the calculated surface energies. On 46 pairs, changes were 0.73 J/m² off, against 0.84 for predicting none, but changes of substrate alone were no better than predicting none, and Fe, Co and Ni on silica came out about 1 J/m² too low. So the least change is supported only for a change of metal. A single contact angle, fitted to all pairs, does better, at 0.60. Pairs that reacted in the laboratory were left out, though some are allowed here, such as Ti on MgO. The angle was not scored, and the height and the barrier are unchecked. Three pairs that were found later, on Y₂O₃ and BaTiO₃, were missed by 0.4 to 0.6 J/m², and leave those figures nearly as they are. Only 16 of the listed crystals were compared, so the rest are unchecked, as are films of Sb, Bi and compounds.", "properties": {"work of adhesion": {"bar": "missed, with an error in a change of 0.73 J/m² where at most 0.45 was allowed, and 73% of signs right where 80% were needed", "least_change_taken_as_resolved": "0.8 J/m²"}}, "failed": {"a work of adhesion's change between two substrates": "an error in a change of 0.68 J/m², against a bar of 0.45 and 0.60 for predicting no change"}}, "known_limit": "The work to part is the strained film's, while the metal's surface energy is the unstrained one. The contact angle, the cap on the work of adhesion and any interface energy therefore mix the two, and may be biased where the strain changes the film's area by over 5%, as it does in this cell. The size of that bias wasn't calculated.", "warnings": ["There is no Hubbard U, and no spin unless the metal is a magnet, so electrons that pass to the oxide's cations are poorly described."], "work_of_adhesion_J_per_m2": 0.59, "work_to_part_J_per_m2": 0.59, "work_to_part_before_sides_relax_J_per_m2": 0.66, "work_to_part_by_PET_MAD_J_per_m2": 0.08, "given_back_as_sides_relax_J_per_m2": {"film": 0.01, "ceramic": 0.06}, "contact_angle_degrees": 121, "metal_surface_energy_J_per_m2": 1.22, "ceramic_surface_energy_mean_of_both_faces_J_per_m2": 0.68, "first_layer_above_highest_ceramic_atom_angstrom": 2.58, "first_layer_to_nearest_ceramic_atom": {"Au–O": {"least_angstrom": 2.74, "mean_angstrom": 2.98, "film_atoms": 10, "film_atoms_near_the_least": 7, "near_means_within_angstrom": 0.35}, "Au–Zn": {"least_angstrom": 2.86, "mean_angstrom": 3.61, "film_atoms": 10, "film_atoms_near_the_least": 3, "near_means_within_angstrom": 0.35}, "Au–W": {"least_angstrom": 3.76, "mean_angstrom": 4.23, "film_atoms": 10, "film_atoms_near_the_least": 4, "near_means_within_angstrom": 0.35}}, "in_the_top_angstrom_of_a_cell_of_the_bare_face": "2 O and 1 Zn", "area_angstrom2": 68.5, "film_principal_strains": [-0.0228, -0.0374], "angle_as_laid_between_film_shortest_in_plane_bond_and_face_shortest_repeat_degrees": 0.0, "k_mesh": [5, 2, 1], "electron_barrier_with_HSE06_edges_eV": 1.45, "ceramic_HSE06_gap_on_its_mesh_eV": 4.42, "barrier_range_over_the_middle_atoms_eV": 0.06, "barrier_definition": "The bulk's HSE06 conduction edge, lined up on the electrostatic potential at the slab's middle atoms, less the slab's r²SCAN+rVV10 Fermi level. The range is the span of those atoms' line-ups. That span is between single sites of a thin, relaxed slab, and isn't the mean's error. In 173 test designs the innermost atoms alone moved the mean by at most about 0.25 eV.", "bulk_HSE06_and_r2SCAN_edges_seconds_on_16_CPUs": 89, "crystals": ["ZnWO₄ is indexed in P2/c, with a = 4.657 Å, b = 5.696 Å, c = 4.901 Å, β = 90.5°, as DFT relaxed it. It started from the Crystallography Open Database's entry 1520641, which PET-MAD relaxed first."], "structure_relaxed_by_PET_MAD": {"cell_angstrom": [[-4.901, 0.0, 0.0], [0.114, -13.971, 0.0], [0.0, 0.0, 31.443]], "elements": ["O", "O", "O", "O", "O", "O", "Zn", "Zn", "Zn", "W", "W", "W", "O", "O", "O", "O", "O", "O", "O", "O", "O", "O", "O", "O", "W", "W", "W", "Zn", "Zn", "Zn", "O", "O", "O", "O", "O", "O", "O", "O", "O", "O", "O", "O", "Zn", "Zn", "Zn", "W", "W", "W", "O", "O", "O", "O", "O", "O", "O", "O", "O", "O", "O", "O", "W", "W", "W", "Zn", "Zn", "Zn", "O", "O", "O", "O", "O", "O", "Au", "Au", "Au", "Au", "Au", "Au", "Au", "Au", "Au", "Au", "Au", "Au", "Au", "Au", "Au", "Au", "Au", "Au", "Au", "Au", "Au", "Au", "Au", "Au", "Au", "Au", "Au", "Au", "Au", "Au", "Au", "Au", "Au", "Au", "Au", "Au", "Au", "Au", "Au", "Au"], "positions_angstrom": [[-2.04, -8.113, 5.503], [-2.078, -3.456, 5.503], [-2.002, -12.769, 5.503], [-0.279, -5.847, 5.5], [-0.317, -1.19, 5.5], [-0.241, -10.504, 5.5], [-3.591, -9.308, 6.032], [-3.629, -4.651, 6.032], [-3.553, -13.964, 6.032], [-1.161, -6.977, 6.558], [-1.199, -2.32, 6.558], [-1.123, -11.633, 6.558], [-4.554, -8.014, 7.081], [-4.592, -3.357, 7.081], [-4.516, -12.67, 7.081], [-2.671, -5.949, 7.081], [-2.709, -1.292, 7.081], [-2.633, -10.606, 7.081], [-0.248, -5.97, 8.253], [-0.286, -1.313, 8.253], [-0.21, -10.627, 8.253], [-2.083, -7.998, 8.256], [-2.121, -3.341, 8.256], [-2.045, -12.655, 8.256], [-3.616, -6.988, 8.725], [-3.654, -2.331, 8.725], [-3.578, -11.645, 8.725], [-1.186, -4.659, 9.477], [-1.225, -0.002, 9.477], [-1.148, -9.316, 9.477], [-2.878, -5.79, 9.826], [-2.916, -1.134, 9.826], [-2.84, -10.447, 9.826], [-4.36, -8.18, 9.826], [-4.398, -3.523, 9.826], [-4.322, -12.837, 9.826], [-1.908, -8.181, 11.226], [-1.94, -3.528, 11.23], [-1.866, -12.845, 11.221], [-0.433, -5.788, 11.228], [-0.465, -1.136, 11.229], [-0.392, -10.445, 11.222], [-3.599, -9.316, 11.548], [-3.635, -4.661, 11.547], [-3.67, -0.011, 11.548], [-1.172, -6.986, 12.328], [-1.197, -2.336, 12.331], [-1.125, -11.648, 12.32], [-4.537, -7.998, 12.792], [-4.56, -3.343, 12.794], [-4.488, -12.656, 12.782], [-2.711, -5.975, 12.794], [-2.735, -1.321, 12.797], [-2.664, -10.634, 12.786], [-0.24, -5.951, 13.991], [-0.261, -1.296, 13.987], [-0.191, -10.611, 13.976], [-2.107, -8.021, 13.982], [-2.127, -3.367, 13.994], [-2.055, -12.679, 13.978], [-3.624, -6.985, 14.475], [-3.643, -2.325, 14.478], [-3.572, -11.64, 14.465], [-1.18, -4.659, 15.104], [-1.216, 0.0, 15.073], [-1.146, -9.318, 15.059], [-2.751, -5.852, 15.551], [-2.771, -1.191, 15.554], [-2.702, -10.505, 15.54], [-4.494, -8.126, 15.546], [-4.512, -3.465, 15.549], [-4.44, -12.782, 15.534], [-8.313, -8.959, 18.461], [-5.878, -7.561, 18.454], [-8.29, -11.754, 18.498], [-5.848, -10.352, 18.451], [-8.274, -14.547, 18.458], [-5.835, -13.155, 18.426], [-8.247, -17.344, 18.481], [-5.808, -15.945, 18.459], [-8.228, -20.134, 18.475], [-5.788, -18.738, 18.385], [-5.041, -8.941, 21.044], [-7.503, -7.543, 21.037], [-5.021, -11.737, 21.038], [-7.48, -10.338, 21.044], [-4.994, -14.53, 21.036], [-7.455, -13.135, 21.039], [-4.974, -17.327, 21.036], [-7.434, -15.928, 21.04], [-4.951, -20.115, 21.028], [-7.409, -18.721, 21.034], [-6.672, -8.929, 23.576], [-4.233, -7.532, 23.576], [-6.65, -11.723, 23.576], [-4.21, -10.326, 23.576], [-6.627, -14.517, 23.576], [-4.188, -13.12, 23.576], [-6.604, -17.312, 23.576], [-4.165, -15.914, 23.576], [-6.581, -20.106, 23.576], [-4.142, -18.708, 23.576], [-8.306, -8.929, 25.943], [-5.867, -7.532, 25.943], [-8.283, -11.723, 25.943], [-5.844, -10.326, 25.943], [-8.261, -14.517, 25.943], [-5.821, -13.12, 25.943], [-8.238, -17.312, 25.943], [-5.798, -15.914, 25.943], [-8.215, -20.106, 25.943], [-5.776, -18.709, 25.943]]}, "structure_relaxed_by_DFT": {"cell_angstrom": [[-4.901, 0.0, 0.0], [0.114, -13.971, 0.0], [0.0, 0.0, 31.443]], "elements": ["O", "O", "O", "O", "O", "O", "Zn", "Zn", "Zn", "W", "W", "W", "O", "O", "O", "O", "O", "O", "O", "O", "O", "O", "O", "O", "W", "W", "W", "Zn", "Zn", "Zn", "O", "O", "O", "O", "O", "O", "O", "O", "O", "O", "O", "O", "Zn", "Zn", "Zn", "W", "W", "W", "O", "O", "O", "O", "O", "O", "O", "O", "O", "O", "O", "O", "W", "W", "W", "Zn", "Zn", "Zn", "O", "O", "O", "O", "O", "O", "Au", "Au", "Au", "Au", "Au", "Au", "Au", "Au", "Au", "Au", "Au", "Au", "Au", "Au", "Au", "Au", "Au", "Au", "Au", "Au", "Au", "Au", "Au", "Au", "Au", "Au", "Au", "Au", "Au", "Au", "Au", "Au", "Au", "Au", "Au", "Au", "Au", "Au", "Au", "Au"], "positions_angstrom": [[-2.04, -8.113, 5.503], [-2.078, -3.456, 5.503], [-2.002, -12.769, 5.503], [-0.279, -5.847, 5.5], [-0.317, -1.19, 5.5], [-0.241, -10.504, 5.5], [-3.591, -9.308, 6.032], [-3.629, -4.651, 6.032], [-3.553, -13.964, 6.032], [-1.161, -6.977, 6.558], [-1.199, -2.32, 6.558], [-1.123, -11.633, 6.558], [-4.554, -8.014, 7.081], [-4.592, -3.357, 7.081], [-4.516, -12.67, 7.081], [-2.671, -5.949, 7.081], [-2.709, -1.292, 7.081], [-2.633, -10.606, 7.081], [-0.248, -5.97, 8.253], [-0.286, -1.313, 8.253], [-0.21, -10.627, 8.253], [-2.083, -7.998, 8.256], [-2.121, -3.341, 8.256], [-2.045, -12.655, 8.256], [-3.616, -6.988, 8.725], [-3.654, -2.331, 8.725], [-3.578, -11.645, 8.725], [-1.186, -4.659, 9.477], [-1.225, -0.002, 9.477], [-1.148, -9.316, 9.477], [-2.878, -5.79, 9.826], [-2.916, -1.134, 9.826], [-2.84, -10.447, 9.826], [-4.36, -8.18, 9.826], [-4.398, -3.523, 9.826], [-4.322, -12.837, 9.826], [-1.911, -8.174, 11.209], [-1.94, -3.525, 11.218], [-1.865, -12.841, 11.199], [-0.432, -5.79, 11.214], [-0.461, -1.143, 11.211], [-0.391, -10.448, 11.197], [-3.602, -9.311, 11.543], [-3.637, -4.658, 11.548], [-3.669, -0.009, 11.544], [-1.175, -6.982, 12.319], [-1.194, -2.335, 12.323], [-1.125, -11.646, 12.303], [-4.532, -7.994, 12.762], [-4.548, -3.338, 12.771], [-4.48, -12.651, 12.748], [-2.722, -5.978, 12.77], [-2.738, -1.322, 12.768], [-2.671, -10.635, 12.749], [-0.262, -5.953, 13.976], [-0.274, -1.29, 13.969], [-0.207, -10.607, 13.948], [-2.094, -8.026, 13.965], [-2.106, -3.364, 13.982], [-2.039, -12.676, 13.952], [-3.63, -6.995, 14.427], [-3.638, -2.32, 14.432], [-3.573, -11.639, 14.41], [-1.182, -4.661, 15.174], [-1.216, 0.009, 15.128], [-1.148, -9.325, 15.121], [-2.798, -5.854, 15.516], [-2.803, -1.169, 15.514], [-2.739, -10.492, 15.491], [-4.469, -8.147, 15.504], [-4.472, -3.464, 15.514], [-4.408, -12.789, 15.485], [-8.365, -8.966, 18.114], [-5.947, -7.568, 18.08], [-8.348, -11.759, 18.167], [-5.892, -10.357, 18.044], [-8.344, -14.55, 18.113], [-5.91, -13.161, 18.034], [-8.289, -17.35, 18.141], [-5.86, -15.948, 18.091], [-8.297, -20.139, 18.144], [-5.843, -18.744, 18.033], [-5.064, -8.949, 20.59], [-7.524, -7.551, 20.596], [-5.048, -11.741, 20.588], [-7.5, -10.344, 20.601], [-5.017, -14.534, 20.585], [-7.476, -13.141, 20.597], [-4.996, -17.331, 20.594], [-7.457, -15.934, 20.599], [-4.973, -20.122, 20.586], [-7.428, -18.726, 20.602], [-6.655, -8.924, 23.03], [-4.216, -7.527, 23.03], [-6.632, -11.718, 23.03], [-4.193, -10.321, 23.03], [-6.609, -14.512, 23.03], [-4.17, -13.115, 23.03], [-6.586, -17.306, 23.03], [-4.147, -15.909, 23.03], [-6.564, -20.101, 23.03], [-4.124, -18.704, 23.03], [-8.289, -8.924, 25.397], [-5.85, -7.527, 25.397], [-8.266, -11.718, 25.397], [-5.827, -10.321, 25.397], [-8.243, -14.512, 25.397], [-5.804, -13.115, 25.397], [-8.22, -17.306, 25.397], [-5.781, -15.909, 25.397], [-8.197, -20.101, 25.397], [-5.758, -18.704, 25.397]]}, "run_times": ["search of a film's placings with PET-MAD (112 atoms): 73 s on 16 vCPUs (AMD EPYC).", "r²SCAN+rVV10 relaxation of a slab, 5 runs (40 to 112 atoms): 42 to 585 s each on 16 vCPUs (AMD EPYC).", "r²SCAN+rVV10 levels of a slab (112 atoms): 123 s on 16 vCPUs (AMD EPYC)."]}